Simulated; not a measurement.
{"formula": "C12H6Br2Cu2FeN8", "space_group": "C2/c", "property": "spin–orbit splittings at the band edges", "method": {"name": "r²SCAN with spin–orbit coupling", "program": "dft", "known_error": "In our tests on 11 semiconductors with no atom heavier than tellurium, r²SCAN's split-off energies were typically 5% under the measured ones (in Carrier and Wei, arXiv:cond-mat/0403409), while its gaps are usually too narrow, and its spin splittings have had only one test against measurement (Sakano et al., arXiv:1205.3005)."}, "notes": ["The bands, and so the gap, were made self-consistent with spin–orbit coupling, with no atom moved.", "The crystal has an inversion, which with time reversal keeps every level twofold, so no band's spins are split.", "Coordinates of k are in the reciprocal axes of the conventional cell.", "The remaining notes are on the crystal's structure and ground state.", "r²SCAN+rVV10 puts Cu's and Ag's filled d levels too high, so such a compound's gap is typically 0.6 to 1.1 eV too narrow, and can close."], "caution": "The crystal's structure or ground state is in some doubt; see the notes after the results.", "values": {"r²SCAN_gap_without_the_coupling_eV": 1.13, "r²SCAN_gap_with_the_coupling_eV": 1.13, "valence_top_at": "Γ", "conduction_bottom_at": "near k = (1, 0, −0.04)", "valence_spin_splitting_meV": 0, "valence_spin_splitting_coefficient_α_eV_Å": 0, "conduction_spin_splitting_meV": 0, "conduction_spin_splitting_coefficient_α_eV_Å": 0}, "structure": {"cell": {"a": 13.172, "b": 9.22, "c": 12.991, "beta": 92.11}, "sites": [["Cu", "8f", 0.0665, 0.1192, 0.6882], ["Fe", "4c", 0.25, 0.25, 0], ["C", "8f", 0.0804, 0.1621, 0.8453], ["C", "8f", 0.1218, 0.3389, 0.5273], ["C", "8f", 0.1393, 0.0403, 0.1397], ["C", "8f", 0.1455, 0.4225, 0.6903], ["C", "8f", 0.1521, 0.4717, 0.489], ["C", "8f", 0.1765, 0.4451, 0.1539], ["N", "8f", 0.119, 0.3116, 0.6277], ["N", "8f", 0.1419, 0.2079, 0.9041], ["N", "8f", 0.1845, 0.1291, 0.0967], ["N", "8f", 0.1821, 0.4209, 0.0521], ["H", "8f", 0.1439, 0.4003, 0.7719], ["H", "8f", 0.1561, 0.4898, 0.4073], ["H", "8f", 0.1994, 0.3578, 0.2052], ["Br", "8f", 0.087, 0.1917, 0.4321]], "relaxed_in": "r²SCAN+rVV10", "starting_structure": "a measured one from the Crystallography Open Database"}, "ground_state": {"method": "r²SCAN+rVV10", "program": "dft", "energy_above_hull_meV_per_atom": 336, "magnetic_order": "none"}, "notes_on_the_results": {"notes": ["Without the coupling, neither edge is a threefold level that lies clear of the other bands, so no split-off energy is given.", "The remaining notes are on the crystal's structure and ground state.", "Its volume ends 6% smaller than in the measured structure from which it began."]}, "run_times": {"this_property": ["r²SCAN single point, 2 runs (62 atoms): 10 s (16 k-points) and 17 s (48 k-points) on 16 vCPUs (AMD EPYC).", "r²SCAN single point with band energies, 2 runs (62 atoms, 16 k-points): 23 s (bands at 50 k-points) and 31 s (bands at 58 k-points) on 16 vCPUs (AMD EPYC).", "r²SCAN+SOC single point with band energies (62 atoms, 16 k-points, with a search for the band edges over many further k-points): 39 s on 16 vCPUs (AMD EPYC).", "Together these used 32 vCPU-minutes."]}}